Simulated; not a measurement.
{"formula": "NaNiO2", "space_group": "C2/m", "property": "band gap and magnetic moments under pressure", "method": {"name": "r²SCAN+U (U = 2.4 eV on Ni), from cells of slightly less and more volume with the shape and atoms relaxed, at 0 K", "program": "dft", "known_error": "In our tests of r²SCAN on nine mostly stiff crystals without moments, the gap's dE/d ln V was on average 1.0 eV from the measured one and its dE/dP 7 meV per GPa, though a soft crystal's error per GPa can be many times that, and those tests say nothing of a magnet's slopes."}, "notes": ["The remaining notes are on the crystal's structure and ground state.", "In our tests on oxides, the gap in r²SCAN with a U missed measured ones by 0.5 eV on average, and was about as often too wide as too narrow.", "r²SCAN+U can choose the wrong magnetic order, or give one to a crystal that really has none."], "caution": "Some of these results are doubtful; see the notes after them.", "structure": {"cell": {"a": 5.338, "b": 2.831, "c": 5.572, "beta": 110.92}, "sites": [["Na", "2a", 0, 0, 0], ["Ni", "2d", 0, 0.5, 0.5], ["O", "4i", 0.2136, 0, 0.6975]], "relaxed_in": "r²SCAN+U (U = 2.4 eV on Ni)", "starting_structure": "a measured one from the Crystallography Open Database"}, "values": {"gap_slope_with_pressure_meV_per_GPa": -0.6, "gap_slope_with_log_volume_eV": 0.07, "least_direct_gap_slope_with_log_volume_eV": -0.07, "log_moment_slope_with_log_volume": 0.78, "hydrostatic_bulk_modulus_GPa": 123}, "measured": ["The measured bulk modulus is 119.6 GPa, at 290 K, by neutron diffraction under pressure, on a powder (Nagle-Cocco et al., arXiv:2202.09127, 2022).", "A bulk modulus that is fitted to volumes under pressure depends on how fast the fit lets it rise with pressure, and can be off by several per cent. At room temperature it also tends to lie below its value at 0 K.", "Measured: bulk modulus 119.6 GPa (monoclinic Jahn-Teller distorted layered, 290 K, high-pressure neutron powder diffraction)."], "ground_state": {"method": "r²SCAN+U", "program": "dft", "energy_above_hull_meV_per_atom": 0, "band_gap_eV": 0.73, "magnetic_order": "antiferromagnetic"}, "notes_on_the_results": {"notes": ["With 2% less and more volume (steps of 0.02 in ln V), and the shape and atoms relaxed, in the same magnetic order, the pressure changes by +2.59 and −2.34 GPa, which is a bulk modulus of 123 GPa. Each 1% of volume changes a by 0.39%, b by 0.21% and c by 0.44%, and the angles too.", "The r²SCAN+U gap changes by −2 meV when squeezed and by +1 meV when stretched, so dE/d ln V is 0.07 eV and dE/dP is −0.6 meV per GPa.", "The least direct gap changes by +1 meV when squeezed and by −2 meV when stretched, so its dE/d ln V is −0.07 eV and its dE/dP is 0.6 meV per GPa.", "The integral of the spin density's size, which is 0.36 μB per atom, changes by −1.53% when squeezed and by +1.59% when stretched, so d ln m/d ln V is 0.78.", "A slope of under 1 eV in the volume is within the method's error, so even its sign is unsure."]}, "run_times": {"this_property": ["r²SCAN+U relaxation in a fixed cell, 7 runs (8 atoms, 490 k-points, spin-polarised): from 9 s (3 steps) to 15 s (4 steps) on 16 vCPUs, summing to 82 s.", "r²SCAN+U single point with band energies, 3 runs (8 atoms, 490 k-points, spin-polarised): from 9 s to 10 s (both of those: bands at 111 k-points) on 16 vCPUs (AMD EPYC), summing to 29 s.", "Together these used 30 vCPU-minutes."]}}